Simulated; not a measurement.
{"material": "amorphous Bi₆₀Ba₄₀ oxide", "family": "optical oxide films and glasses", "design": {"base": "Bi", "second": "Ba", "second_percent": 40, "third": null, "third_percent": 0, "fourth": null, "fourth_percent": 0}, "nominal_atomic_percent": {"Ba": 17.39, "Bi": 26.09, "O": 56.52}, "method": "The learned potential PET-MAD-S 1.6 cooled 6 melts of about 100 atoms (starting temperature 4000 to 4300 K) at 88 to 94 K/ps, with its pressure corrected to DFT's, to 45% of their starting temperature, and then to 300 K in a few ps. r²SCAN+rVV10 then relaxed each glass's atoms and volume at 0 K. Springs kept the hot anions from pairing. So fast a quench leaves more disorder than a real glass has, and the composition may really crystallise or unmix. VASP then calculated the cells in r²SCAN+rVV10 at one k-point, without spin. A cell counts as relaxed if no force is over 0.15 eV/Å. A learned potential proposes how the ions follow a strain or a field, and directions in which it slides are pinned. That can leave one cell's modulus a fifth too high. The moduli are Voigt's averages, an upper bound. Neighbours are counted within 1.32 times the cation's usual distance to its three nearest anions, and their means are over the cations. The mean bond length averages each kind of bond's median. The formation energy is from the elements' crystals and molecules, whose runs had their own cutoff and k-meshes, with no correction. The electrons' responses are plain r²SCAN's. ε∞ and the Born charges are from our DFT code, by perturbation theory on a 3×3×3 mesh, and the ions' part of κ from its r²SCAN+rVV10 forces at one k-point. For the charges and the ions' part, our DFT code first relaxed each cell's atoms and volume again, in r²SCAN+rVV10. ε∞, the other values and any relaxed structure shown are of the cells as VASP had relaxed them. The spectrum is VASP's, of independent electrons on a 2×2×2 mesh, with the empty bands raised by HSE06's shift. Tauc's line is fitted where α is 30,000 to 200,000 per cm, and no gap is given where it ends well below the cells' lowest transitions. The index is at 633 nm, from our DFT code's ε∞, with that spectrum's dispersion.", "check_against_measurements": {"summary": "Against measurements on dense films and bulk glasses of oxides and oxynitrides, this method's mean error, and its root-mean-square error in a change, were: density 1% low and 5% (45 cases); Young's modulus 18% low and 21% (29 cases); index 1% high and 3% (34 cases); dielectric constant κ 3% low and 37% (76 cases); Tauc gap 13% low and 23% (31 cases, and 1 with no value). Over amorphous materials of all sorts, they were 1% high and 2% for 50 bond lengths, and 1% high and 13% for 53 coordination numbers. No formation energy or thermal conductivity was compared. Those cases had ε∞, the Born charges and the forces from VASP, so the index and κ with our DFT code's haven't been compared with measurements.", "properties": {"density": {"bar": "met", "least_change_taken_as_resolved": "12%"}, "Young's modulus": {"bar": "missed, with an error in a change of 21% (23% among films), against a bar of 11% and 64% for predicting no change", "least_change_taken_as_resolved": "26%"}, "refractive index": {"bar": "missed, with an error in a change of 4.1% among films, against a bar of 3.5% and 19% for predicting no change", "least_change_taken_as_resolved": "7%"}, "dielectric constant κ": {"bar": "missed, with an error in a change of 37% (45% among films), against a bar of 15% and 90% for predicting no change", "least_change_taken_as_resolved": "57%"}, "Tauc gap": {"bar": "missed, with an error in a change of 23%, against a bar of 9% and 39% for predicting no change", "least_change_taken_as_resolved": "26%"}, "mean bond length": {"bar": "missed, with an error in a change of 2.7% among films, against a bar of 2% and 22% for predicting no change", "least_change_taken_as_resolved": "4%"}, "mean coordination number": {"bar": "missed, with an error in a change of 13% (15% among films), against a bar of 10% and 69% for predicting no change", "least_change_taken_as_resolved": "17%"}}}, "density_g_per_cm3": {"mean": 6.774, "standard_error": 0.114, "cells": 6}, "youngs_modulus_gpa": {"mean": 31.198, "standard_error": 2.135, "cells": 6}, "refractive_index": {"mean": 2.13, "standard_error": 0.033, "cells": 4}, "static_dielectric_constant": {"mean": 17.899, "standard_error": 1.255, "cells": 4}, "tauc_gap_ev": {"mean": 3.176, "standard_error": 0.043, "cells": 4}, "mean_coordination": {"mean": 5.012, "standard_error": 0.061, "cells": 6}, "mean_bond_length_angstrom": {"mean": 2.453, "standard_error": 0.012, "cells": 6}, "formation_energy_ev_per_atom": {"mean": -1.875, "standard_error": 0.009, "cells": 6}, "reuss_lower_bound_on_youngs_modulus_gpa": 24.83, "neighbours": {"Ba": {"O": {"number": 6.385, "median_distance_angstrom": 2.723}}, "Bi": {"O": {"number": 4.096, "median_distance_angstrom": 2.172}}, "O": {"Ba": {"number": 1.964, "median_distance_angstrom": 2.723}, "Bi": {"number": 1.891, "median_distance_angstrom": 2.172}}}, "spectrum": {"note": "Near and below the gap it includes the defect states that so fast a quench leaves.", "photon_energy_ev": [2.2, 2.7, 3.2, 3.7, 4.2, 4.7, 5.2, 5.7, 6.2], "epsilon_2": [0.0, 0.0, 0.06, 0.542, 1.742, 3.069, 4.143, 4.746, 4.952]}, "notes_on_the_results": {"remarks": ["Cell 2's response to a field is kept, but is doubtful. Our DFT code's relaxation rearranged it, moving an atom by 1.1 Å, so the ions' part of its κ is of a different structure from its other values.", "HSE06's highest filled and lowest empty levels at Γ, which may be a defect's, lie 3.13, 3.14, 3.17, 3.29 eV apart in the cells. It puts the six levels on each side of the gap 0.70 eV further apart, on average, than r²SCAN does.", "Tauc's line is fitted to the cells' mean r²SCAN spectrum of independent electrons, raised by that much, where α is 30,000 to 200,000 cm⁻¹. α first reaches 10,000 cm⁻¹ at 3.40 eV and 100,000 cm⁻¹ at 4.05 eV.", "The cells' own indices are 2.207, 2.156, 2.098, 2.056, and those cells' mean density is 6.850 g/cm³."]}, "run_times": ["r²SCAN response to a field in our DFT code, 8 runs (99 to 101 atoms): 43 to 54 s each on one H100.", "r²SCAN+rVV10 relaxation in our DFT code, 4 runs (99 to 101 atoms): 212 to 401 s each on 8 vCPUs (AMD EPYC, Intel Xeon).", "r²SCAN+rVV10 force constants in our DFT code, along moves proposed by the learned potential PET-MAD-S 1.6, 4 runs (99 to 101 atoms): 157 to 216 s each on 8 vCPUs (AMD EPYC)."]}